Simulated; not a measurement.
{"formula": "U20Si16C3", "space_group": "P6/mmm", "property": "a calculation that gave no result", "of": {"calculation": "relaxation and ground state"}, "method": {"name": "r²SCAN", "program": "dft"}, "structure": {"left_out_as_possibly_compressed": true, "relaxed_in": null, "starting_structure": "a calculated one from the Materials Project"}, "notes_on_the_results": {"notes": ["It was stopped before it finished."]}, "run_times": {"relaxation_and_ground_state": ["The learned potential PET-OMat, first guess at the structure, which DFT may not use (39 atoms): 12 s on 4 vCPUs (AMD EPYC).", "r²SCAN single point, 59 runs (spin-polarised): from 2.1 min (39 atoms, 3×3×3 k-mesh) to 56 min (78 atoms, 40 k-points, light settings) on 16 vCPUs (AMD EPYC), summing to 9.7 h.", "r²SCAN single point, 24 runs (spin-polarised): from 7.7 min (39 atoms, 80 k-points, light settings) to 2.5 h (78 atoms, 48 k-points, light settings) on 32 vCPUs, summing to 9.6 h.", "r²SCAN relaxation, 5 runs (39 atoms, spin-polarised): from 13 min (80 k-points, 6 steps) to 28 min (80 k-points, 7 steps) on 16 vCPUs (AMD EPYC), summing to 1.8 h.", "r²SCAN relaxation (39 atoms, 80 k-points, spin-polarised, 7 steps): 2.0 h on 32 vCPUs (AMD EPYC).", "r²SCAN single point, 7 runs (39 atoms, 80 k-points, light settings): from 21 s to 6.1 min (spin-polarised) on 16 vCPUs, summing to 27 min.", "r²SCAN single point, with its SCF unconverged, 8 runs (spin-polarised, light settings): from 9.3 min (39 atoms, 80 k-points) to 27 min (78 atoms, 48 k-points) on 16 vCPUs (AMD EPYC), summing to 2.5 h.", "r²SCAN relaxation, with its SCF unconverged, 3 runs (39 atoms, 80 k-points, spin-polarised): 8.0 to 19 min each on 16 vCPUs (AMD EPYC), summing to 41 min.", "Together these used 614 vCPU-hours."]}}